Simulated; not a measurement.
{"formula": "NaCl·2H2O", "space_group": "P2_1/c", "property": "orbital make-up of the electronic states", "method": {"name": "r²SCAN+rVV10, with Löwdin's projections of the states", "program": "our DFT code", "known_error": "In our tests on 61 crystals, our DFT code and VASP agreed within 0.05 eV on a centre and 1 point on a share nine times in ten, but another choice of orbitals often changes a share by 10 to 60% of itself, and typically moves a centre by 0.1 eV, or by 0.3 for an early metal's d and 0.7 for a metal's p."}, "notes": ["Our DFT code projects the states on free atoms' orbitals, made orthogonal by Löwdin's method, and our own script averages over energy, so counts and shares are approximate.", "A shell's centre is the mean energy of the middle 80% of its filled states, over all its element's atoms, and its marks are the means around their 10% and 90% points. Its count includes its share of the bonds, so a formally empty shell has one too.", "What a shell has below the lowest energy that is counted, as in the 2s bands of N, O and F, is left out, so its count can be short.", "Energies are from the valence-band top, and states are counted down to −12 eV. A shell may have gaps between its marks, so its centre is a mean and needn't be a level. Weight in a distant band can pull a mark far out, and the centre too.", "The shares of the highest filled and the lowest empty state are means over any states that are degenerate with them. Those within 0.3 eV can differ, since a flatter band nearby can outweigh that state.", "The remaining notes are on the crystal's structure and ground state.", "The gap in r²SCAN+rVV10 is typically 20 to 30% too narrow, by our tests."], "caution": "Some of these results are doubtful; see the notes after them.", "structure": {"cell": {"a": 6.281, "b": 10.021, "c": 6.423, "beta": 115.24}, "sites": [["Na", "4e", 0.0183, 0.1692, 0.4535], ["O", "4e", 0.2156, 0.6785, 0.8296], ["O", "4e", 0.2319, 0.0101, 0.7345], ["H", "4e", 0.2248, 0.5874, 0.7798], ["H", "4e", 0.2527, 0.0418, 0.8856], ["H", "4e", 0.3744, 0.6955, 0.9451], ["H", "4e", 0.386, 0.5212, 0.2536], ["Cl", "4e", 0.2904, 0.122, 0.2159]], "relaxed_in": "r²SCAN+rVV10", "starting_structure": "a measured one from the Crystallography Open Database"}, "values": {"filled_shells": {"O 2p": {"electrons_per_atom": 5.0, "centre_eV": -3.14, "lower_mark_eV": -6.6, "upper_mark_eV": -0.7}, "H 1s": {"electrons_per_atom": 0.4, "centre_eV": -6.03, "lower_mark_eV": -6.7, "upper_mark_eV": -2.9}, "Cl 3p": {"electrons_per_atom": 5.7, "centre_eV": -0.37, "lower_mark_eV": -1.3, "upper_mark_eV": -0.1}}, "shares_within_0.3_eV_of_the_valence_band_top_percent": {"Cl 3p": 86, "O 2p": 12, "H 1s": 1, "the rest": 1}, "shares_within_0.3_eV_of_the_conduction_band_bottom_percent": {"H 1s": 25, "O 2p": 2, "Cl 3p": 1, "the rest": 71}, "shares_of_the_highest_filled_state_percent": {"Cl 3p": 87, "O 2p": 12, "H 1s": 1}, "shares_of_the_lowest_empty_state_percent": {"H 1s": 24, "O 2p": 1, "the rest": 74}}, "ground_state": {"method": "r²SCAN+rVV10", "program": "our DFT code", "energy_above_hull_meV_per_atom": 6, "magnetic_order": "none"}, "notes_on_the_results": {"notes": ["The rest of the states lies in shells that aren't named, such as most elements' outer s, or in no orbital, as between the atoms. At the conduction-band bottom it is so large that the named shells are a poor description. Most metals' empty p shells aren't projected on, so their neighbours' counts and shares take in part of that weight."]}, "run_times": {"this_property": ["Our DFT code, r²SCAN+rVV10 single point with density of states (32 atoms, 75 k-points, 600-point k-mesh for the density of states): 47 s on 16 vCPUs (AMD EPYC)."]}}